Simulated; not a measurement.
{"formula": "Ni4CuAl", "space_group": "P-1", "property": "electric field gradients and quadrupole couplings", "method": {"name": "r²SCAN", "program": "our DFT code", "known_error": "In our tests on 74 crystals, none a known magnet or with a U, 83 quadrupole couplings lay typically 10% from the measured ones, but small ones can be far off, and in four salts with nearly degenerate d orbitals Fe's Mössbauer splittings were mostly 1.6 to 3 times too large."}, "notes": ["The gradients are for atoms at rest. Vzz is the tensor's principal value of largest size. A coupling is the size of eQVzz/h, for the isotope's tabulated quadrupole moment Q (Stone, IAEA, INDC(NDS)-0833, 2021). A site's number counts its element's sites in the structure's order.", "The gradient at Ni1, Ni2, Ni3 and Ni4 is less sure than the known error says. In our repeats of gradients over 0.3 × 10²¹ V/m² that passed our other checks, our DFT code's and VASP's sizes differed by over a quarter at 17 of 48 sites of Ni and 12 of 44 of Ir, against 4% of all others.", "The gradients are those of the magnetic state, whose order, uneven filling of the orbitals or slight distortion can give a site a gradient or an asymmetry that the structure's symmetry forbids. Where it makes a site's atoms differ, the largest is given. An NQR line leaves out the hyperfine field of that order, which would split it."], "caution": "Some of these results are doubtful; see the notes after them.", "values": {"sites": {"Ni1": {"Vzz_1e21_V_per_m2": -1.34, "asymmetry": 0.82, "isotope": "61Ni", "quadrupole_coupling_size_MHz": 5.25, "highest_NQR_line_MHz": 2.9}, "Ni2": {"Vzz_1e21_V_per_m2": -0.7, "asymmetry": 0.6, "isotope": "61Ni", "quadrupole_coupling_size_MHz": 2.75, "highest_NQR_line_MHz": 1.45}, "Ni3": {"Vzz_1e21_V_per_m2": -1.89, "asymmetry": 0.25, "isotope": "61Ni", "quadrupole_coupling_size_MHz": 7.41, "highest_NQR_line_MHz": 3.74}, "Ni4": {"Vzz_1e21_V_per_m2": -1.22, "asymmetry": 0.56, "isotope": "61Ni", "quadrupole_coupling_size_MHz": 4.78, "highest_NQR_line_MHz": 2.51}, "Cu": {"Vzz_1e21_V_per_m2": 1.79, "asymmetry": 0.53, "Vzz_axis": "at 60° to its shortest bond (to Cu)", "isotope": "63Cu", "quadrupole_coupling_size_MHz": 9.52, "highest_NQR_line_MHz": 4.98}, "Al": {"Vzz_1e21_V_per_m2": -0.76, "asymmetry": 0.34, "isotope": "27Al", "quadrupole_coupling_size_MHz": 2.71, "highest_NQR_line_MHz": 0.795}}}, "structure": {"cell": {"a": 4.307, "b": 5.57, "c": 6.147, "alpha": 111.25, "beta": 90.96, "gamma": 104.56}, "sites": [["Ni", "2i", 0.044, 0.383, 0.2981], ["Ni", "2i", 0.134, 0.1185, 0.8766], ["Ni", "2i", 0.2001, 0.8715, 0.457], ["Ni", "2i", 0.3712, 0.3691, 0.6294], ["Cu", "2i", 0.2864, 0.6234, 0.0418], ["Al", "2i", 0.4541, 0.1361, 0.2268]], "relaxed_in": "r²SCAN", "starting_structure": "a calculated one from the Alexandria database"}, "ground_state": {"method": "r²SCAN", "program": "our DFT code", "energy_above_hull_meV_per_atom": 82, "magnetic_order": "ferromagnetic", "kind_of_order_is_decided_in_this_method": false}, "notes_on_the_results": {"notes": ["By Löwdin's projections, Cu's d orbitals hold 9.73 electrons, and dxy + dx²−y² − (dxz + dyz)/2 − dz² is +0.01, with z along the axis of Vzz. These counts move charge from anions to cations, so they compare only between sites with like neighbours, and to about 0.03 electron. A positive imbalance makes Vzz more positive, but uneven p orbitals, which aren't counted, often outweigh it.", "At Ni1, Ni2, Ni3, Ni4 and Al, a coarser mesh of k-points may change the gradient by up to a quarter, or by 0.04 × 10²¹ V/m² where it is small.", "Where the asymmetry is near 1, Vzz's sign and axis say little.", "The remaining notes are on the crystal's structure and ground state.", "The magnetic order is undecided, since the lowest states are too close to rank with confidence. DFT often gives a metal weak moments that the real one lacks, so this one's may not be real."]}, "run_times": {"this_property": ["Our DFT code, r²SCAN single point with electric field gradients, 2 runs (12 atoms, spin-polarised): 3.6 min (672 k-points) and 7.9 min (1,560 k-points) on 16 vCPUs (Intel Xeon).", "Our DFT code, r²SCAN single point (12 atoms, 704 k-points, spin-polarised): 4.3 min on 16 vCPUs (Intel Xeon).", "Together these used 4.2 vCPU-hours."]}}